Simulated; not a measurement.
{"formula": "CoAl2O4", "space_group": "Fd-3m", "property": "surface energy and band edges", "of": {"face": "(1 1 1)", "termination": "half a plane of Al, with Co at 0.59 Å beneath it as cut"}, "method": {"name": "r²SCAN+U (U = 2.3 eV on Co) on a slab", "program": "dft"}, "notes": ["The cut leaves half of one plane on each side, and a face that ends in a whole plane can have very different values.", "The cut breaks 10.5 Al–O (1.92 Å) and 7.0 Co–O (1.96 Å) bonds per nm², for the two new faces together.", "In the slab, the orbitals that have a U started from the crystal's own filling. The free atoms were slightly shaken. The outer ions' other fillings weren't searched, and one may lie lower.", "The slab is bare and stoichiometric. A learned potential (PET-OMat) chose its cut and starting positions, from which r²SCAN+U relaxed it.", "The remaining notes are on the crystal's structure and ground state.", "In our tests on oxides, the gap in r²SCAN with a U missed measured ones by 0.5 eV on average, and was about as often too wide as too narrow.", "r²SCAN+U can choose the wrong magnetic order, or give one to a crystal that really has none."], "caution": "Some of these results are doubtful; see the notes after them.", "structure": {"origin_choice": 2, "cell": {"a": 8.107}, "sites": [["Co", "8a", 0.125, 0.125, 0.125], ["Al", "16d", 0.5, 0.5, 0.5], ["O", "32e", 0.2647, 0.2647, 0.2647]], "relaxed_in": "r²SCAN+U (U = 2.3 eV on Co)", "starting_structure": "a calculated one from the Materials Project", "slab": {"atoms": 84, "thickness_A": 14.0, "surface_cell": {"a": 5.73, "b": 9.93, "gamma": 90.0}}}, "values": {"surface_energy_J_per_m2": null, "ionisation_energy_eV": null, "electron_affinity_eV": null}, "ground_state": {"method": "r²SCAN+U", "program": "dft", "energy_above_hull_meV_per_atom": 0, "magnetic_order": "antiferromagnetic"}, "notes_on_the_results": {"notes": ["The slab, or the cell that it's set against, may not have kept the crystal's state of spins and orbitals, since the slab has under a quarter of that cell's gap. So its figures are unreliable, and none is given as a value."], "on_the_method": {"known_error": "None applies, since it gives no value."}}, "run_times": {"this_property": ["The learned potential PET-OMat, first guess at the structure, which DFT may not use (14 atoms): 8 s on 4 vCPUs (Intel Xeon).", "The learned potential PET-OMat, screening and relaxations of candidate slabs, 5 runs: from 76 s (at most 96 atoms, 1 face) to 7.2 min (at most 200 atoms, 1 face) on 16 vCPUs, summing to 18 min.", "r²SCAN+U relaxation in a fixed cell, 8 runs (spin-polarised): from 18 s (14 atoms, 108 k-points, 5 steps) to 13 min (84 atoms, 6 k-points, cell with vacuum, 9 steps) on 16 vCPUs, summing to 25 min.", "r²SCAN+U single point, 6 runs (spin-polarised): from 20 s (14 atoms, 96 k-points) to 69 s (28 atoms, 72 k-points) on 4 vCPUs (AMD EPYC), summing to 3.5 min.", "r²SCAN+U single point, 17 runs (spin-polarised): from 32 s (84 atoms, 4 k-points, cell with vacuum) to 14 min (84 atoms, 70 k-points, cell with vacuum) on 16 vCPUs (AMD EPYC), summing to 63 min.", "r²SCAN+U single point, 2 runs (112 atoms, 60 k-points, spin-polarised, cell with vacuum): 14 to 16 min each on 32 vCPUs (AMD EPYC).", "r²SCAN+U single point with band energies, 2 runs (spin-polarised, cell with vacuum): 3.5 min (84 atoms, 12 k-points, bands at 29 k-points) and 8.3 min (140 atoms, 9 k-points, bands at 20 k-points) on 16 vCPUs (AMD EPYC).", "r²SCAN+U single point with band energies (14 atoms, 4×4×4 k-mesh, bands at 1 k-point, spin-polarised): 8 s on 4 vCPUs (AMD EPYC).", "HSE06 single point with band energies (14 atoms, 4×4×4 k-mesh, bands at 1 k-point, spin-polarised): 24 s on 16 vCPUs (AMD EPYC).", "HSE06 single point, unfinished (84 atoms, 4 k-points, spin-polarised, cell with vacuum): 13 h on 16 vCPUs (AMD EPYC).", "HSE06 single point (56 atoms, 6 k-points, spin-polarised, cell with vacuum): 3.0 h on 16 vCPUs (Intel Xeon).", "Together these used 295 vCPU-hours.", "These runs were for 7 cuts of its faces together."]}}